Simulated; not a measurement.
{"formula": "CoRhPt2", "space_group": "P4mm", "property": "relaxed structure and formation energy", "method": {"name": "r²SCAN", "program": "dft", "known_error": "On magnetic metals in our tests, it missed measured formation enthalpies by 0.08 eV per atom and volumes by 2% on average. Its competing phases and elements may have used any of our builds. Put on one zero, their energies agreed within 0.13 meV per atom in nine of ten, but about one magnetic run in fifty ended in another state."}, "notes": ["A learned potential took the relaxation's first steps, and DFT finished it. No distortion of lower symmetry was looked for, except any that an order of spins or orbitals brings, so the crystal may be unstable against one.", "The values with spin–orbit coupling rest on a further run, with no atom moved and the spins started along c. All the others leave it out.", "The hull is built from a list of measured and predicted phases of these elements, in the same method. Most of those were relaxed by a learned potential and then loosely by DFT, which in a few left the potential's cell as it was.", "In our tests the cohesive energies of 22 transition metals missed by 0.4 eV per atom on average, and a compound carries its elements' errors in proportion.", "The states at the Fermi level are averaged over about 0.1 eV.", "A label such as Pt1 counts that element's sites, in the structure's order.", "The formation energy is relative to ferromagnetic fcc Co (lower in r²SCAN than its usual form), fcc Rh and fcc Pt.", "Our list of phases has no other structure of this formula, so none was compared.", "r²SCAN puts the magnetic metals Cr, Fe and Co too low in energy beside many of their compounds, so one that has been made can seem unstable, most of all where that element is among its competing phases. In our tests, the formation energies of CoSb, Co₂P, Zr₂Co, HfCo₂, FeGe, FeSi and Cr₃Si lay about 0.1 to 0.2 eV per atom above measured ones, but those of Pt's alloys with Cr or Fe (CrPt₃, FePt, FePt₃ and Fe₃Pt) lay about as far below.", "The magnetic orders were compared without spin–orbit coupling, which is strong on Rh, and can change which is lowest.", "r²SCAN can give a metal moments that are too large, or that the real one lacks, and can choose the wrong order."], "values": {"formation_energy_eV_per_atom": -0.063, "energy_above_hull_meV_per_atom": 52, "cohesive_energy_eV_per_atom": 5.44, "band_gap_eV": 0.0, "states_at_fermi_level_per_eV_per_atom": 0.84, "unenhanced_sommerfeld_coefficient_mJ_per_K2_per_mol_of_atoms": 1.98, "density_g_per_cm3": 16.37, "volume_Å3_per_atom": 14.0, "magnetic_order": "ferromagnetic", "kind_of_order_is_decided_in_this_method": true, "net_moment_μB_per_formula_unit": 3.87, "formation_energy_with_spin_orbit_eV_per_atom": -0.056, "band_gap_with_spin_orbit_eV": 0.0, "states_at_fermi_level_with_spin_orbit_per_eV_per_atom": 0.88, "dimensions_of_bonding": 3, "is_polar": true, "nearest_neighbours_Å": {"Co–Rh": 2.56, "Co–Pt": 2.62, "Pt–Pt": 2.72}, "neighbours": {"Co": "4 Rh at 2.56 Å, 4 Pt at 2.62 Å and 4 Co at 2.72 Å [cuboctahedron]", "Rh": "4 Co at 2.56 Å, 4 Rh at 2.72 Å and 4 Pt at 2.78 Å [cuboctahedron]", "Pt1": "8 Pt (4 at 2.72 and 4 at 2.84 Å) and 4 Rh at 2.78 Å [cuboctahedron]", "Pt2": "4 Co at 2.62 Å and 8 Pt (4 at 2.72 and 4 at 2.84 Å) [cuboctahedron]"}, "lowest_mixture_of_other_formulas": [{"formula": "CoPt2", "space_group": "I4/mmm", "share_of_atoms": 0.75, "formation_energy_eV_per_atom": -0.152, "structure_is_from": "Alexandria"}, {"formula": "Rh", "share_of_atoms": 0.25}], "energy_above_that_mixture_meV_per_atom": 52}, "structure": {"cell": {"a": 2.721, "c": 7.566}, "sites": [["Co", "1a", 0, 0, 0], ["Rh", "1b", 0.5, 0.5, 0.2234], ["Pt", "1a", 0, 0, 0.4881], ["Pt", "1b", 0.5, 0.5, 0.7645]], "relaxed_in": "r²SCAN", "before_relaxation": {"source": "a calculated one from the Alexandria database", "space_group": "P4mm", "cell": {"a": 2.731, "c": 7.636}, "sites": [["Co", "1a", 0, 0, 0], ["Rh", "1b", 0.5, 0.5, 0.2241], ["Pt", "1a", 0, 0, 0.4884], ["Pt", "1b", 0.5, 0.5, 0.7632]]}}, "run_times": {"relaxation_and_ground_state": ["The learned potential PET-OMat, first guess at the structure, which DFT may not use (4 atoms): 6 s on 4 vCPUs (AMD EPYC).", "r²SCAN single point, 12 runs: from 9 s (4 atoms, 144 k-points, spin-polarised) to 76 s (8 atoms, 384 k-points, spin-polarised, light settings) on 4 vCPUs (Intel Xeon), summing to 5.5 min.", "r²SCAN single point, 6 runs (spin-polarised): from 22 s (8 atoms, 1,734 k-points) to 1.7 min (16 atoms, 256 k-points, light settings) on 16 vCPUs (Intel Xeon), summing to 4.4 min.", "r²SCAN relaxation (4 atoms, 726 k-points, spin-polarised, 5 steps): 34 s on 4 vCPUs (Intel Xeon).", "r²SCAN relaxation, 4 runs (spin-polarised): from 11 s (8 atoms, 392 k-points, 5 steps) to 37 s (4 atoms, 3,468 k-points, 6 steps) on 16 vCPUs (Intel Xeon), summing to 84 s.", "r²SCAN single point with band energies (4 atoms, 3,468 k-points, bands at 333 k-points, spin-polarised): 27 s on 16 vCPUs (Intel Xeon).", "r²SCAN single point with density of states (4 atoms, 3,200 k-points, spin-polarised): 31 s on 16 vCPUs (Intel Xeon).", "r²SCAN+SOC single point with density of states (4 atoms, 3,200 k-points): 57 s on 16 vCPUs (Intel Xeon).", "Together these used 2.5 vCPU-hours."]}}